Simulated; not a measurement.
{"fragment": "B2", "formula": "B2", "face": "γ-TiAl(110)", "about": "Part of a survey of atoms and small clusters of C, B, Si and P, some with N or O, which a precursor or co-reactant might leave in the thermal atomic layer deposition of TiAl on itself. The slab was cut from the crystal at rev-vdW-DF2's lattice (a = 2.808, c = 4.064 Å), and is 8.4 Å thick, with its lowest 57% of atoms held and Al outermost. Its indices are those of the usual four-atom cell, whose a is √2 times that one. In rev-vdW-DF2 it had the lowest surface energy, by only 1 to 3%, of 8 endings of 5 low-index faces that aren't polar, each in its smallest cell, at chemical potentials midway between those of the film's equilibria with its two neighbouring solids. In rev-vdW-DF2's tests of this slab with Cl, CO and an adatom, a finer k-mesh than the energies' moved an energy of adsorption by up to 0.02 eV (1.3%), a wider cell (where the site was the same) by 0.02 eV (1.4%), and more held layers by 0.09 eV (6.0%), where the percentages are of those energies' mean size. The film is taken to be this form of the crystal, though it may grow in another, or be amorphous. The clean slab has no moment in rev-vdW-DF2, but r²SCAN+rVV10 has a magnetic state that is 5 meV an atom lower, which isn't used.", "method": "Plane-wave PAW DFT. rev-vdW-DF2 made the structures and vibrations, from starts that learned potentials proposed, and r²SCAN+rVV10, optB88-vdW and RPBE are single points on those structures. optB88-vdW is close kin to rev-vdW-DF2, so their agreement shows little, and RPBE has no dispersion, so it binds large fragments too weakly. A star marks what is adsorbed. Each fragment is alone in its cell on a clean face, where a film that grows is crowded and rough. Energies are electronic, with no zero-point energy unless they say so. The slab is Al48Ti36, with its lowest 48 atoms held, in a cell of 1.37 nm² by 22.5 Å, with a dipole correction. Its k-mesh is 2×2 shifted for structures and 3×3 for energies, which are extrapolated from a Gaussian smearing of 0.2 eV. Each energy had a search for lower electronic states. rev-vdW-DF2's also tested for a magnet, and the other methods have spin only where it found one. Free molecules and solids were relaxed in rev-vdW-DF2 too, in cells and meshes of their own, and each method has one cutoff for them and the slab. Atoms count as bonded within 1.22 times the sum of their covalent radii plus 0.1 Å, and hollows of different stacking aren't told apart. Wavenumbers are with the slab held still, so by the reduced mass the stretch of a bond to one of its atoms is too low, by up to about half where that atom is much the lighter.", "search": "The learned potential PET-MAD relaxed 40 starts, which were made by docking it at random sites. It then tried 16 changes to the lowest. Another learned potential relaxed 48 more starts. DFT relaxed 2 of the proposed structures.", "known_errors": ["Against 9 binding energies of H, O and small molecules on Ru, Rh and Ir, derived from measurements, the mean absolute error was 0.33 eV (29% of the mean size) in rev-vdW-DF2, 0.49 (43%) in r²SCAN+rVV10, 0.33 (29%) in optB88-vdW and 0.29 (25%) in RPBE. In rev-vdW-DF2, all of them were too strong. RPBE's error is mostly that of NH₃ and two alkanes, which it binds too weakly or not at all. In rev-vdW-DF2, 7 differences between them of over 0.2 eV (0.61 on average) were 25% off, and 100% had the right sign. So rev-vdW-DF2 missed our pass mark (0.2 eV and 25%, with differences under 50% off and 85% right in sign). Trends between faces are barely tested. No measured case had a halogen, a precursor or a large ligand, or was on Mo or a compound.", "No measured case had B, Si, P, a bare cluster or a C–C scission, and the error in an energy of formation grows with each atom.", "A random 75 early fragments were searched again, about three times as hard and from another seed. In rev-vdW-DF2 that found a state over 0.1 eV lower (3% of a mean formation energy) in 6 of them, by at most 0.8 eV. The larger ones among them had had about 50 to 65 starts on PET-MAD, where later ones have 112."], "formation_energy_eV": {"reaction": "2 BH3(g) → B2* + 3 H2(g)", "rev-vdW-DF2": -1.73, "r²SCAN+rVV10": -1.68, "optB88-vdW": -1.52, "RPBE": -1.27, "range": "0.46 eV, 30% of their mean size (0.21 eV without RPBE)", "signs": "agree"}, "formation_energy_per_atom_eV": {"rev-vdW-DF2": -0.86, "r²SCAN+rVV10": -0.84, "optB88-vdW": -0.76, "RPBE": -0.64}, "in_rev-vdW-DF2": {"bonded": "B to 2 Al and 2 Ti (×2)", "bonds_to_the_slab_Å": {"B1–Ti(s)": [2.18, 2.31], "B1–Al(s)": [2.22, 2.22], "B2–Ti(s)": [2.18, 2.31], "B2–Al(s)": [2.21, 2.22]}, "own_bonds_Å": {"B1–B2": 1.69}, "bader_charge_e": -3.16, "bader_charges_e": {"B1": -1.58, "B2": -1.58}, "work_function_eV": {"clean": 4.29, "with_it": 4.36}, "d_band_centre_of_the_bonded_atoms_when_clean_eV": 1.13, "largest_move_of_a_slab_atom_Å": 0.36, "wavenumbers_cm-1": "292 418 470 506 525 767", "poses_and_their_eV_above_it_on_the_structures_mesh": [["B to 2 Al and 2 Ti (×2)", 0.0], ["B to 2 Al and 2 Ti; B to 3 Al and 4 Ti", 0.56]], "structure_Å": "B1 0.00 0.00 0.33; B2 0.01 -1.69 0.33; Ti(s) 0.01 -0.84 -1.68; Ti(s) 0.00 1.84 -1.07; Al(s) 2.14 0.53 0.09; Al(s) -2.14 0.54 0.10; Ti(s) 0.02 -3.52 -1.07; Al(s) 2.15 -2.23 0.10; Al(s) -2.12 -2.22 0.09"}, "run_times": ["a search for a fragment's poses with the learned potential PET-MAD (86 atoms): 209 s on 16 vCPUs (Intel Xeon).", "relaxations with a learned potential, and not DFT (86 atoms): 12 s on one shared H100.", "rev-vdW-DF2 relaxation of a slab, 3 runs (84 to 86 atoms): 24 to 114 s each on 16 vCPUs (AMD EPYC, Intel Xeon).", "rev-vdW-DF2 single point on a slab, with a search for lower electronic states, 3 runs (84 to 86 atoms): 16 to 301 s each on 16 vCPUs (AMD EPYC).", "r²SCAN+rVV10 single point on a slab, with a search for lower electronic states, 2 runs (84 to 86 atoms): 80 to 228 s each on 16 vCPUs (AMD EPYC, Intel Xeon).", "optB88-vdW single point on a slab, with a search for lower electronic states, 2 runs (84 to 86 atoms): 35 to 37 s each on 16 vCPUs (AMD EPYC).", "RPBE single point on a slab, with a search for lower electronic states, 2 runs (84 to 86 atoms): 23 to 69 s each on 16 vCPUs (AMD EPYC, Intel Xeon).", "rev-vdW-DF2 force constants of an adsorbate by finite differences in the DFT code (86 atoms): 507 s on 16 vCPUs (Intel Xeon)."]}